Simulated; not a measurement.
{"formula": "IrTeSe2", "space_group": "P1", "property": "relaxed structure and formation energy", "method": {"name": "r²SCAN", "program": "dft", "known_error": "On compounds other than oxides and halides in our tests, it missed measured formation enthalpies by 0.06 eV per atom and volumes by 1.6% on average. Its competing phases and elements may have used any of our builds. Put on one zero, their energies agreed within 0.13 meV per atom in nine of ten, but about one magnetic run in fifty ended in another state."}, "notes": ["A learned potential took the relaxation's first steps, and DFT finished it. No distortion of lower symmetry was looked for, except any that an order of spins or orbitals brings, so the crystal may be unstable against one.", "The values with spin–orbit coupling rest on a further run, with no atom moved. All the others leave it out.", "The hull is built from a list of measured and predicted phases of these elements, in the same method. Most of those were relaxed by a learned potential and then loosely by DFT, which in a few left the potential's cell as it was.", "In our tests the cohesive energies of 22 transition metals missed by 0.4 eV per atom on average, and a compound carries its elements' errors in proportion.", "A label such as Ir1 counts that element's sites, in the structure's order.", "The formation energy is relative to fcc Ir, trigonal Te and trigonal Se.", "Our list of phases has no other structure of this formula, so none was compared."], "caution": "Some of these results are doubtful; see the notes after them.", "values": {"formation_energy_eV_per_atom": -0.229, "energy_above_hull_meV_per_atom": 90, "cohesive_energy_eV_per_atom": 3.84, "band_gap_eV": 0.0, "states_at_fermi_level_per_eV_per_atom": 0.03, "unenhanced_sommerfeld_coefficient_mJ_per_K2_per_mol_of_atoms": 0.08, "density_g_per_cm3": 8.13, "volume_Å3_per_atom": 24.39, "magnetic_order": "none", "formation_energy_with_spin_orbit_eV_per_atom": -0.221, "band_gap_with_spin_orbit_eV": 0.0, "states_at_fermi_level_with_spin_orbit_per_eV_per_atom": 0.04, "dimensions_of_bonding": 3, "is_polar": true, "nearest_neighbours_Å": {"Se–Se": 2.43, "Ir–Se": 2.48, "Te–Se": 2.59}, "neighbours": {"Ir1 and Ir2": "4 Se at 2.48 to 2.58 Å and 2 Te at 2.59 to 2.67 Å", "Te1 and Te2": "1 Se at 2.59 to 2.72 Å and 2 Ir at 2.59 to 2.67 Å", "Se1 and Se4": "1 Se at 2.43 Å and 2 Ir at 2.48 to 2.58 Å", "Se2 and Se3": "2 Ir at 2.50 to 2.57 Å and 1 Te at 2.59 to 2.72 Å"}, "shortest_distances_of_other_pairs_Å": {"Ir–Ir": 3.83}, "lowest_mixture_of_other_formulas": [{"formula": "Ir3Se8", "space_group": "R-3", "share_of_atoms": 0.66, "formation_energy_eV_per_atom": -0.354, "structure_is_from": "the Materials Project"}, {"formula": "IrTe3", "space_group": "P2_1/c", "share_of_atoms": 0.28, "formation_energy_eV_per_atom": -0.301, "structure_is_by_analogy": true}, {"formula": "Te2Se", "space_group": "C2", "share_of_atoms": 0.06, "formation_energy_eV_per_atom": -0.015, "structure_is_from": "our own calculations"}], "energy_above_that_mixture_meV_per_atom": 90}, "structure": {"cell": {"a": 5.146, "b": 6.098, "c": 6.899, "alpha": 64.54, "beta": 88.78, "gamma": 86.93}, "sites": [["Ir", "1a", 0, 0, 0], ["Ir", "1a", 0.0046, 0.697, 0.6147], ["Te", "1a", 0.209, 0.3821, 0.9899], ["Te", "1a", 0.3125, 0.7039, 0.3072], ["Se", "1a", 0.1864, 0.0512, 0.6414], ["Se", "1a", 0.7151, 0.9758, 0.3075], ["Se", "1a", 0.7959, 0.6522, 0.9706], ["Se", "1a", 0.815, 0.3167, 0.6372]], "relaxed_in": "r²SCAN", "before_relaxation": {"source": "a calculated one from the Alexandria database", "space_group": "P1", "cell": {"a": 5.153, "b": 6.14, "c": 6.946, "alpha": 64.59, "beta": 88.79, "gamma": 86.91}, "sites": [["Ir", "1a", 0, 0, 0], ["Ir", "1a", 0.0045, 0.6965, 0.6153], ["Te", "1a", 0.2127, 0.3811, 0.9907], ["Te", "1a", 0.3125, 0.7008, 0.307], ["Se", "1a", 0.1878, 0.0501, 0.6413], ["Se", "1a", 0.7165, 0.9753, 0.3074], ["Se", "1a", 0.7951, 0.654, 0.97], ["Se", "1a", 0.8127, 0.3178, 0.6394]]}}, "notes_on_the_results": {"notes": ["The states at the Fermi level are averaged over about 0.1 eV. Its bands overlap so little that this average may be what gives it most of them, so they and the Sommerfeld coefficient are only rough.", "Through its 4 Se, each Ir shares an edge with 1 Ir, and corners with 2 Ir (Ir–Se–Ir 99 to 101°). That count leaves out Te.", "No lower state came from starting with parallel spins.", "It has no gap, as the valence and conduction bands overlap, by at least 0.07 eV.", "With spin–orbit coupling it has no gap, as the valence and conduction bands overlap by at least 0.10 eV. Without it there is none, as they overlap by at least 0.07 eV. The two overlaps come from different k-points, so a change in them needn't all be the coupling's.", "Its bands, in r²SCAN, touch or overlap only slightly, and that functional can close a real gap."]}, "run_times": {"relaxation_and_ground_state": ["The learned potential PET-MAD, first guess at the structure, which DFT may not use (8 atoms): 16 s on 4 vCPUs (AMD EPYC).", "r²SCAN single point, 2 runs (8 atoms): 30 s (160 k-points, light settings) and 33 s (60 k-points, spin-polarised) on 4 vCPUs (AMD EPYC).", "r²SCAN single point, 4 runs (8 atoms): from 13 s (160 k-points, spin-polarised, light settings) to 25 s (480 k-points) on 16 vCPUs, summing to 66 s.", "r²SCAN relaxation (8 atoms, 216 k-points, 7 steps): 41 s on 16 vCPUs (AMD EPYC).", "r²SCAN single point with band energies, 3 runs (8 atoms, 240 k-points): from 15 s (bands at 15 k-points) to 34 s (bands at 594 k-points) on 16 vCPUs (AMD EPYC), summing to 66 s.", "r²SCAN single point with density of states (8 atoms, 120 k-points, 960-point k-mesh for the density of states): 21 s on 16 vCPUs (AMD EPYC).", "r²SCAN+SOC single point with density of states (8 atoms, 120 k-points, 960-point k-mesh for the density of states): 89 s on 16 vCPUs (AMD EPYC).", "r²SCAN+SOC single point with band energies (8 atoms, 120 k-points, bands at 14 k-points): 28 s on 16 vCPUs (AMD EPYC).", "Together these used 88 vCPU-minutes."]}}